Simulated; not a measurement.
{"formula": "BaCoCl4", "space_group": "I4_1/amd", "property": "relaxed structure and formation energy", "method": {"name": "r²SCAN+U+rVV10 (U = 2.3 eV on Co)", "program": "dft", "known_error": "On oxides and halides with a U in our tests, it missed measured formation enthalpies by 0.03 eV per atom and volumes by 2% on average. Its competing phases and elements may have used any of our builds. Put on one zero, their energies agreed within 0.13 meV per atom in nine of ten, but about one magnetic run in fifty ended in another state."}, "notes": ["A learned potential took the relaxation's first steps, and DFT finished it. No distortion of lower symmetry was looked for, except any that an order of spins or orbitals brings, so the crystal may be unstable against one.", "The hull is built from a list of measured and predicted phases of these elements, in the same method. Most of those were relaxed by a learned potential and then loosely by DFT, which in a few left the potential's cell as it was.", "The energies of the metals with a U, and of O₂, F₂ and Cl₂, each have a shift that is fitted to measured formation enthalpies.", "The formation energy is relative to bcc Ba, Co's fitted energy and Cl₂'s fitted energy.", "Our list of phases has no other structure of this formula, so none was compared.", "In our tests on five chlorides and bromides, the gap in r²SCAN with a U was up to 1.5 eV too narrow.", "r²SCAN+U+rVV10 can choose the wrong magnetic order, or give one to a crystal that really has none."], "caution": "Some of these results are doubtful; see the notes after them.", "values": {"formation_energy_eV_per_atom": -1.942, "energy_above_hull_meV_per_atom": 65, "band_gap_eV": 3.78, "gap_is_direct": true, "least_direct_gap_eV": 3.78, "density_g_per_cm3": 2.98, "volume_Å3_per_atom": 31.44, "magnetic_order": "antiferromagnetic", "kind_of_order_is_decided_in_this_method": true, "net_moment_μB_per_formula_unit": 0.0, "dimensions_of_bonding": 3, "is_polar": false, "nearest_neighbours_Å": {"Co–Cl": 2.27, "Ba–Cl": 3.1}, "neighbours": {"Ba": "8 Cl (4 at 3.10 and 4 at 3.18 Å)", "Co": "4 Cl at 2.27 Å [CoCl₄ tetrahedron, angles 101 to 114°]", "Cl": "1 Co at 2.27 Å and 2 Ba at 3.10 and 3.18 Å"}, "lowest_mixture_of_other_formulas": [{"formula": "BaCl2", "space_group": "Pnma", "share_of_atoms": 0.5, "formation_energy_eV_per_atom": -2.955, "structure_is_from": "the Materials Project"}, {"formula": "CoCl2", "space_group": "R-3m", "share_of_atoms": 0.5, "formation_energy_eV_per_atom": -1.06, "structure_is_from": "the Materials Project"}], "energy_above_that_mixture_meV_per_atom": 65}, "structure": {"origin_choice": 2, "cell": {"a": 9.582, "c": 8.218}, "sites": [["Ba", "4a", 0, 0.75, 0.125], ["Co", "4b", 0, 0.25, 0.375], ["Cl", "16h", 0, 0.0675, 0.1987]], "relaxed_in": "r²SCAN+U+rVV10 (U = 2.3 eV on Co)", "before_relaxation": {"source": "a calculated one from the Alexandria database", "space_group": "I4_1/amd", "origin_choice": 2, "cell": {"a": 9.754, "c": 8.246}, "sites": [["Ba", "4a", 0, 0.75, 0.125], ["Co", "4b", 0, 0.25, 0.375], ["Cl", "16h", 0, 0.0709, 0.2003]]}}, "notes_on_the_results": {"notes": ["Through its 8 Cl, Ba shares edges with 4 Ba and 2 Co, and corners with 4 Co. Through its 4 Cl, Co shares edges with 2 Ba, and corners with 4 Ba.", "The relaxed crystal is itself among the listed phases, one from Alexandria.", "Occupations of the d shells' natural orbitals, out of 1 for each spin, with U = 2.3 eV on Co: Co, majority 1.00 × 5 and minority 0.99 × 2, 0.11 × 2, 0.09.", "The electrons with a U may settle in several states, and this is the lowest that a search found in this cell.", "The band gap is direct, at the zone-boundary point k = (0.5, 0.5, 0.5). Here k is in the reciprocal axes of the conventional cell."]}, "run_times": {"relaxation_and_ground_state": ["The learned potential PET-OMat, first guess at the structure, which DFT may not use (12 atoms): 7 s on 4 vCPUs (Intel Xeon).", "r²SCAN+U+rVV10 single point, 8 runs (12 atoms, spin-polarised): from 11 s to 20 s (both of those: 3×3×3 k-mesh, light settings) on 4 vCPUs (Intel Xeon), summing to 2.0 min.", "r²SCAN+U+rVV10 single point, 5 runs (spin-polarised): from 9 s (24 atoms, 16 k-points, light settings) to 16 s (12 atoms, 5×5×5 k-mesh) on 16 vCPUs (Intel Xeon), summing to 69 s.", "r²SCAN+U+rVV10 search for the lowest filling of the orbitals, 2 runs (12 atoms, 2×2×2 k-mesh, spin-polarised, light settings): 17 to 75 s each on 4 vCPUs (Intel Xeon).", "r²SCAN+U+rVV10 relaxation (12 atoms, 3×3×3 k-mesh, spin-polarised, 5 steps): 9 s on 16 vCPUs (Intel Xeon).", "r²SCAN+U+rVV10 single point (12 atoms, 3×3×3 k-mesh, light settings): 25 s on 4 vCPUs (Intel Xeon).", "r²SCAN+U+rVV10 single point with band energies, 2 runs (12 atoms, 5×5×5 k-mesh, spin-polarised): 23 s (bands at 40 k-points) and 27 s (bands at 28 k-points) on 16 vCPUs (Intel Xeon).", "Together these used 50 vCPU-minutes."]}}